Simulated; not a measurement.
{"step": "Mo((CH3)3CN)2Cl2* → Mo((CH3)3CN)Cl2* + (CH3)3CN*", "covered_by": "B*, 42 in the cell, or 24.0 a nm²", "face": "Mo(110)", "about": "Part of a network of reactions for the thermal atomic layer deposition of Mo on itself. The slab was cut from the crystal at rev-vdW-DF2's lattice (a = 3.149 Å), and is 6.7 Å thick, with its lowest 50% of atoms held. In rev-vdW-DF2's tests of this slab with Cl, CO and an adatom, a finer k-mesh than the energies' moved an energy of adsorption by up to 0.03 eV (1.5%), a wider cell (where the site was the same) by 0.02 eV (0.8%), and more held layers by 0.02 eV (0.9%), where the percentages are of those energies' mean size. ", "method": "Plane-wave PAW DFT in our DFT code. rev-vdW-DF2 made the structures and vibrations, from starts that learned potentials proposed, and r²SCAN+rVV10, optB88-vdW and RPBE are single points on those structures. optB88-vdW is close kin to rev-vdW-DF2, so their agreement shows little. RPBE has no dispersion, so it binds large fragments too weakly, to the slab and to each other. A star marks what is adsorbed. Energies are electronic, with no zero-point energy unless they say so. PET-MAD ran with D3 dispersion. The slab is Mo100, with its lowest 50 atoms held, in a cell of 1.75 nm² by 30 Å, with a dipole correction. Its k-mesh is 2×2 shifted for structures and 3×3 for energies, which are extrapolated from a Gaussian smearing of 0.2 eV. Each energy had a search for lower electronic states. rev-vdW-DF2's also tested for a magnet, and the other methods have spin only where it found one. In a bond or a structure the slab's atoms are marked (s) and the layer's (l), and z is from the slab's highest atom under the layer alone. Atoms count as bonded within 1.22 times the sum of their covalent radii plus 0.1 Å, and hollows of different stacking aren't told apart. Wavenumbers are with the slab held still, so by the reduced mass the stretch of a bond to one of its atoms is too low, by up to about half where that atom is much the lighter. The layer is held still too, so the stretch of a heavy atom's bond to one of its light atoms can be several times too low. The layer serves as the surface. Its atoms stay near their places in the lowest arrangement found in which all touch the slab, and none of the slab's moves by over about 1.8 Å. Each energy is taken against that layer alone. Whatever the equation names is added to the whole layer. Whether such a layer would form, or last at a process's temperature, isn't tested here. Each reactant and product is at its lowest found, in a cell of its own with the whole layer. But Mo((CH3)3CN)2Cl2* was sought by landing the free molecule, so a lower form may lie behind a barrier. A path may pass through such a form, and the values still count from the given one.", "the_layer_alone_in_rev-vdW-DF2": {"copies_by_their_bonds": {"B to 3 Mo": 34, "B to 4 Mo": 5, "B to 1 Mo": 3}, "contacts_of_bonding_length_between_copies": {"B–B": 69}}, "search": "The learned potential PET-MAD began 18 scans and 40 guesses with the bonds half made, and refined the lowest. Another search began from a low pose of Mo((CH3)3CN)2Cl2* that DFT had relaxed. DFT tried only the lowest few paths, and a lower one may exist. Moves between sites are taken to be faster than the step.", "known_errors": ["Against 15 barriers of small molecules on Ru, Rh, Ir and NiAl, derived from measurements (three are those of functionals that match molecular beams, one of them RPBE), the mean absolute error was 0.41 eV (46% of the mean size) in rev-vdW-DF2, 0.50 (55%) in r²SCAN+rVV10, 0.35 (39%) in optB88-vdW and 0.16 (18%) in RPBE. On average rev-vdW-DF2 put the 7 from the gas 0.56 eV (77%) too low, the 5 splittings on the surface 0.29 eV (31%) too low and the 3 recombinations 0.28 eV (22%) too high. In rev-vdW-DF2, 29 differences between them of over 0.2 eV (0.87 on average) were 58% off, and 86% had the right sign. So rev-vdW-DF2 missed our pass mark (0.2 eV and 25%, with differences under 50% off and 85% right in sign). RPBE met it. Trends between faces are barely tested. No measured case had a halogen, a precursor or a large ligand, or was on Mo or a silicide.", "In all 26 whole reactions that were checked against tabulated enthalpies (of metal halides, carbonyls and RuO₄), all four methods put the way from the gaseous precursor to the film too far uphill, by a mean 1.6 to 1.9 eV a molecule (47% to 57% of the mean size). Their spread doesn't show this error, and how it's shared among the steps is unknown.", "That check is of clean faces. Among spectators only two values were checked, water's binding among O on Ru and CO's barrier to burning among O on Rh (with 0.44 of a layer, against the measured 0.5), and the mean absolute error was 0.18 eV (20% of the mean size) in rev-vdW-DF2, 0.33 (37%) in r²SCAN+rVV10, 0.18 (21%) in optB88-vdW and 0.27 (30%) in RPBE. These are too few for a pass.", "A lower arrangement may exist. A fragment that is no step's reactant has seldom had such a start.", "Of 161 random states and tops on covered faces, a search twice as long from another seed found one lower by over 0.1 eV for 29 (18%), by 1.12 eV at most, and only a higher one for 25. It found one for 1 of the 2 that had none.", "In 14 random cases with no spin in the narrower cells, VASP's r²SCAN+rVV10 gave the saddles' heights over their two ends within 0.008 eV of this program's on average (1.0% of their mean size), and 0.04 eV at worst."], "outcome": "The top is a saddle that was converged on DFT's forces, with a negative curvature along its mode. DFT relaxations from its two sides gave the structures before and after it. Those could stop at 0.05 eV/Å, so either may be a shelf and no true minimum.", "top_above_the_reactants_eV": {"covered": {"rev-vdW-DF2": 0.16, "r²SCAN+rVV10": 0.19, "optB88-vdW": 0.14, "RPBE": 0.08, "range": "0.11 eV, 77% of their mean size (0.05 eV without RPBE)"}, "clean": {"rev-vdW-DF2": 0.43, "r²SCAN+rVV10": 0.47, "optB88-vdW": 0.45, "RPBE": 0.76}}, "top_above_the_free_molecule_eV": {"covered": {"rev-vdW-DF2": -3.37, "r²SCAN+rVV10": -3.42, "optB88-vdW": -3.26, "RPBE": 0.13, "range": "3.55 eV, 139% of their mean size (0.16 eV without RPBE)", "signs": "differ, but only by RPBE's"}, "clean": {"rev-vdW-DF2": -5.1, "r²SCAN+rVV10": -5.66, "optB88-vdW": -5.09, "RPBE": -1.57}}, "rise_of_the_top_from_the_clean_face_eV": {"rev-vdW-DF2": 1.73, "r²SCAN+rVV10": 2.24, "optB88-vdW": 1.82, "RPBE": 1.69, "range": "0.55 eV, 29% of their mean size (0.51 eV without RPBE)", "signs": "agree"}, "rates": {"about": "By transition-state theory, at kT/h over the highest in free energy of the top and the two sides, with no tunnelling, diffusion or count of equivalent paths. Where two fragments meet, a constant is per site, and is to be multiplied by both coverages. The adsorbate's atoms vibrate harmonically on a rigid slab, with imaginary modes and those under 50 cm⁻¹ raised to that, which understates the entropy of what is loosely bound. They leave out the layer's own vibrations and the entropy of its arrangements. The products apart have no energy here, so no rise to them is counted.", "°C": [200, 300, 400], "forward": {"rev-vdW-DF2_zero_point_change_to_the_top_eV": -0.03, "rev-vdW-DF2_prefactor_over_the_top_at_300_°C_per_s": "5.7e+12", "log10_rate_constant_per_s": {"rev-vdW-DF2": [11.3, 11.6, 11.8], "r²SCAN+rVV10": [11.0, 11.4, 11.6], "optB88-vdW": [11.6, 11.8, 12.0], "RPBE": [12.1, 12.3, 12.4], "range": [1.1, 0.9, 0.8], "range_without_RPBE": [0.6, 0.4, 0.4]}}, "from_the_gas": {"about": "Of an ideal gas that is trapped at every collision, and then either leaves or takes this step, on 15 sites a nm².", "collisions_per_site_and_s_at_10_Pa": [4600.0, 4200.0, 3900.0], "log10_chance_per_collision": {"rev-vdW-DF2": [0.0, 0.0, 0.0], "r²SCAN+rVV10": [0.0, 0.0, 0.0], "optB88-vdW": [0.0, 0.0, 0.0], "RPBE": [-12.5, -12.1, -11.7], "range": [12.5, 12.1, 11.7], "range_without_RPBE": [0.0, 0.0, 0.0]}}}, "in_rev-vdW-DF2": {"apart": {"Mo((CH3)3CN)2Cl2*": "Mo to 3 B and 4 Mo; N to 2 B (×2); Cl to 1 B (×2)"}, "along_the_path": {"before": {"eV_against_the_top_on_the_structures_mesh": -0.16, "parting_Mo1–N29_Å": 2.36, "bonded": "Mo to 3 B and 4 Mo; N to 2 B (×2); Cl to 1 B (×2)"}, "top": {"eV_against_the_top_on_the_structures_mesh": 0.0, "parting_Mo1–N29_Å": 3.08, "bonded": "Mo to 4 B and 4 Mo; N to 2 B (×2); Cl to 1 B (×2)"}, "after": {"eV_against_the_top_on_the_structures_mesh": -0.78, "parting_Mo1–N29_Å": 3.5, "bonded": "Mo to 4 B and 4 Mo; N to 2 B; N to 3 B; Cl to 1 B (×2)"}}, "at_the_top": {"bonds_to_the_slab_Å": {"Mo1–B(l)": [2.3, 2.46, 2.6, 2.76], "Mo1–Mo(s)": [2.58, 2.66, 2.96, 2.98], "N15–B(l)": [1.46, 1.58], "N29–B(l)": [1.44, 1.55], "Cl30–B(l)": [1.89], "Cl31–B(l)": [1.87]}, "own_bonds_Å": {"C2–C6": 1.54, "C6–C7": 1.53, "C6–C11": 1.53, "Mo1–N15": 2.42, "C6–N15": 1.54, "C16–C20": 1.54, "C20–C21": 1.53, "C20–C25": 1.53, "C20–N29": 1.51, "Mo1–Cl30": 2.61, "Mo1–Cl31": 2.76}, "bader_charge_e": -3.04, "bader_charges_e": {"Mo1": 0.82, "C2": 0.0, "C6": 0.3, "C7": 0.02, "C11": 0.03, "N15": -1.73, "C16": 0.02, "C20": 0.33, "C21": 0.02, "C25": 0.03, "N29": -1.75, "Cl30": -0.59, "Cl31": -0.6}, "work_function_eV": {"the_layer_alone": 5.47, "with_it": 4.6}, "wavenumbers_cm-1": "16i 67 82 90 100 102 132 145 151 153 164 180 199 203 209 226 245 249 269 273 289 297 305 312 323 332 365 370 406 412 429 441 502 528 555 653 659 789 800 894 898 903 913 918 929 940 1002 1006 1012 1014 1023 1141 1146 1192 1202 1205 1219 1341 1343 1345 1348 1376 1377 1416 1418 1423 1427 1429 1441 1442 1445 1449 1451 1467 1477 2945 2948 2951 2955 2960 2964 3005 3008 3015 3016 3020 3025 3039 3048 3064 3077 3086 3099", "structure_Å": "Mo1 0.00 0.00 1.94; C2 -2.16 2.93 4.14; H3 -2.66 2.01 3.84; H4 -2.47 3.74 3.46; H5 -2.51 3.20 5.14; C6 -0.63 2.79 4.19; C7 -0.06 4.18 4.50; H8 -0.35 4.46 5.52; H9 -0.48 4.93 3.82; H10 1.03 4.23 4.43; C11 -0.28 1.84 5.35; H12 0.79 1.84 5.58; H13 -0.61 0.82 5.15; H14 -0.81 2.19 6.26; N15 -0.01 2.23 2.89; C16 4.81 0.49 4.30; H17 5.50 1.16 3.76; H18 5.02 0.58 5.37; H19 5.02 -0.55 4.00; C20 3.34 0.87 4.09; C21 3.17 2.29 4.62; H22 3.92 2.96 4.16; H23 3.33 2.31 5.71; H24 2.18 2.69 4.40; C25 2.53 -0.15 4.89; H26 2.75 -1.17 4.54; H27 1.45 0.02 4.80; H28 2.80 -0.09 5.95; N29 2.87 0.86 2.65; Cl30 0.41 -2.08 3.47; Cl31 -2.27 -0.41 3.46; Mo(s) -1.07 -1.40 -0.05; Mo(s) -1.96 1.17 0.03; Mo(s) 1.67 -1.43 -0.04; Mo(s) 0.93 1.28 -0.09; B(l) 0.34 -2.42 1.61; B(l) 2.70 0.16 1.41; B(l) -0.67 2.17 1.60; B(l) -2.53 -0.48 1.61; B(l) 1.04 2.89 1.92; B(l) 2.53 2.09 1.77"}}, "doubts": ["Some of these results are doubtful; see the notes after them."], "notes_on_the_results": {"doubts": ["In rev-vdW-DF2 1 of 6 starts of Mo((CH3)3CN)2Cl2* didn't stay as they were. The lowest of those became Mo((CH3)3CN)2Cl* + Cl*, 1.04 eV above the given state, which may be short-lived.", "In rev-vdW-DF2 1 of 5 starts of Mo((CH3)3CN)2Cl2* on the clean face didn't stay as they were. The lowest of those became Mo((CH3)3CN)2Cl* + Cl*, 0.01 eV below the given state, which may be short-lived.", "On PET-MAD 58 of 112 starts of Mo((CH3)3CN)2Cl2* on the clean face broke up, so it may split as it lands. Its state is only the lowest that stayed whole."]}, "run_times": ["a search for a fragment's layers with the learned potential PET-MAD (142 atoms): 2,885 s on 16 vCPUs (AMD EPYC).", "anneals by molecular dynamics, and relaxations with a learned potential, and not DFT (142 atoms): 61 s on one shared H100.", "relaxations with a learned potential, and not DFT (142 atoms): 2 s on one shared H100.", "rev-vdW-DF2 relaxation of a slab in our DFT code, 4 runs (142 atoms): 243 to 473 s each on 16 vCPUs (AMD EPYC).", "rev-vdW-DF2 single point on a slab in our DFT code, with a search for lower electronic states, 2 runs (142 atoms): 94 to 507 s each on 16 vCPUs (AMD EPYC).", "a search for a fragment's poses with the learned potential PET-MAD (173 atoms): 1,617 s on 16 vCPUs (Intel Xeon).", "a search for a step's saddles with the learned potential PET-MAD, 2 runs (173 atoms): 3,195 to 3,773 s each on 16 vCPUs (AMD EPYC, Intel Xeon).", "rev-vdW-DF2 search for a saddle and its ends in our DFT code, with the learned potential PET-MAD choosing the steps, 2 runs (173 atoms): 3,203 to 3,322 s each on 16 vCPUs (AMD EPYC, AMD EPYC 9755).", "a run of our DFT code that needed more memory, 2 runs (142 to 173 atoms): 271 to 452 s each on 16 vCPUs (AMD EPYC, AMD EPYC 9755).", "rev-vdW-DF2 single point on a slab in our DFT code, with a search for lower electronic states, 2 runs (142 to 173 atoms): 409 to 952 s each on 32 vCPUs (AMD EPYC, AMD EPYC 9755).", "r²SCAN+rVV10 single point on a slab in our DFT code, with a search for lower electronic states, 2 runs (142 to 173 atoms): 440 to 1,099 s each on 16 vCPUs (AMD EPYC, AMD EPYC 9755).", "optB88-vdW single point on a slab in our DFT code, with a search for lower electronic states, 2 runs (142 to 173 atoms): 183 to 475 s each on 16 vCPUs (AMD EPYC, AMD EPYC 9755).", "RPBE single point on a slab in our DFT code, with a search for lower electronic states, 2 runs (142 to 173 atoms): 192 to 315 s each on 16 vCPUs (AMD EPYC, AMD EPYC 9755).", "rev-vdW-DF2 force constants of an adsorbate by finite differences in our DFT code, 6 runs (173 atoms): 3,475 to 5,014 s each on 16 vCPUs (AMD EPYC 9755)."]}